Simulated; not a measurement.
{"title": "Selective deposition: MoCl₅ [molybdenum pentachloride] on a layer of the inhibitor iPrOH [isopropanol] on bare W(110)", "layer": {"each_molecule_binds_by": "iPrOH → C₃H₇O* + ½ H₂", "molecules_in_the_full_cell": 6, "molecules_per_nm2": 4.0, "note": "The layer is taken as given here, whether or not it would form and last at a process's temperature."}, "notation": "A star marks what is bound to the surface, and an inhibitor's group is written as its formula in square brackets.", "series": [{"series": "Selective deposition: MoCl₅ [molybdenum pentachloride] on a layer of iPrOH [isopropanol] on each surface", "what_changes": "the surface"}, {"series": "Selective deposition: each precursor on a layer of iPrOH [isopropanol] on bare W(110)", "what_changes": "the precursor"}, {"series": "Selective deposition: MoCl₅ [molybdenum pentachloride] on a layer of each inhibitor on bare W(110)", "what_changes": "the inhibitor"}], "method": {"slab": "The slab was cut from the bulk crystal, with 4 atomic layers. The lowest 2 are held at the bulk's places. Its pattern was then repeated in a wider cell. Learned potentials proposed the layer's packing. For this record DFT relaxed all but the 42 held atoms of the slab's 150 (W₈₄C₁₈H₄₂O₆), in a periodic cell of 12.94 by 12.94 Å at 118° (1.48 nm²) that is 27.5 Å high. Those atoms and that height are the full layer's.", "dft": "Plane-wave PAW DFT, with a cutoff of 540 eV (around which the plane waves fade out), a 2×2 mesh of k-points shifted from Γ by 0.5 and 0.5 of a step, Gaussian smearing of 0.2 eV and a dipole correction. Each gas is one molecule in a box, at the same cutoff. Structures were converged on r²SCAN+rVV10's own forces, to 0.05 eV/Å, or at worst 0.1, unless a doubt says otherwise, by our optimiser, in which a learned potential only chooses the next point. Each energy is then a single point with a search for lower electronic states, magnetic ones included. The values in optB88-vdW and rev-vdW-DF2 are such single points on r²SCAN+rVV10's structures, and not those methods' own minima or saddles.", "search": "The structures were proposed by the potential PET-MAD (PET-MAD-S 1.6, learned from r²SCAN without spin), with D3(BJ) added. For binding, the whole precursor was dropped on the layer from up to 32 starts, and the lowest were briefly annealed with the layer. A reaction's own start counts as bound too, unless the potential's way in to it has a hump that would hinder it. A lower start behind such a hump is noted, or listed as a reaction if it binds by over 1.8 eV. Each search's energies count from the lowest, in DFT, of a few forms of the layer alone, among them any lower one that it had itself made. These reactions were searched, unless a note says otherwise: the sort that is fastest on the clean face and up to two others, at the roomiest places that the layer leaves, and the likeliest of a few sorts of attack on the inhibitor. For each, the precursor was lowered into the layer from up to 32 starts, held with its bonds half made, and annealed. The lowest structures were climbed to saddles, or scanned along those bonds. Where the top was low, the precursor was also drawn back out by stages, to look for a higher point on its way in. DFT then converged the best path's top and its products, but didn't follow the path between them. A saddle has a negative curvature in DFT along the reacting bonds, and may have soft unstable motions besides. Where none was reached, the top is a structure that springs held, without the springs' energy, which can lie above or below the true saddle. Where the way in has a top too, the values are for the one whose free energy at 500 K is estimated to be higher, and each rate takes whichever is higher by its own method and temperature. A second learned potential also annealed some of the best structures, and its structure is used where DFT found that clearly lower. A lower pose or path, or another reaction altogether, may exist.", "warnings": "The optimiser's points go through the program's interface for dynamics, which can warn of a trajectory's energy whenever the search jumps to an unrelated structure. A real change of electronic state at a given structure shows against its single point, and is then listed as a doubt.", "states": "All of these are r²SCAN+rVV10's, unless a key names another method. An atom's number is its place in the cell, and a bonded neighbour is any atom within about 1.3 times the sum of the covalent radii, which at a saddle can be a mere contact. Energies count from the surface before the step, with any arriving gas far away. Atoms' moments are Hirshfeld's. The dipole is the whole cell's, and is positive where its positive end is on top. The room above a site is the mean distance to the inhibitors' nearest heavy atom from points 1.5, 3 and 4.5 Å above it, each counted up to 6 Å. Positions are those of the precursor and the atoms that hold it, with the vacuum along +z.", "rates": "Rates are by transition-state theory, from each named method's energies on r²SCAN+rVV10's structures, with a value for each temperature. The spread is the range of the methods' logarithms. rev-vdW-DF2 and optB88-vdW are close kin, so their agreement shows little. Gases are ideal, with their translation, rigid rotation, symmetry number and spin. Vibrations from the clean face are r²SCAN+rVV10's harmonic ones for the same sort of state without the inhibitor, so they leave out any entropy that crowding takes. Estimated vibrations come from a rule of ours, which turns a gas's rigid motions into soft vibrations and is fitted to calculated ones, so their prefactors are only typical ones. On 919 calculated states, most of them outside that fit, it misses the free energy's thermal part by 12% on average (about 13-fold in a rate at 280 °C), and by far more with bulky ligands, so it's shifted to match a like calculated state where there is one. Every site is taken to cover 0.2 nm², to match the calculated one, to ignore its neighbours and to trap each molecule that strikes it while it's empty. Desorption follows from that by detailed balance. “At once” marks a constant over kT/h, about 10¹³ s⁻¹, where this theory fails and no spread is given. A reaction's rate is how fast an unreacted site is converted for good, if that were its only reaction. A product can fall back until its by-product leaves, or until a further step uses it up, which is assumed to take a second. Only the time that a site spends unreacted is counted, so a rate can exceed that step's. The rate includes the wait for a molecule, so it can't exceed the collisions, and methods that all reach that limit may still differ on the barrier. Tunnelling, other conformers and a weakly bound molecule's free gliding are left out, so the spread isn't the whole error. These are single steps on an ideal face, and not rates of growth."}, "known_errors": ["This method's transition states missed our check against measurements: r²SCAN+rVV10 put 18 of 19, mostly of small molecules on silicon and metals, lower against the gas than experiments do, and was off by 0.38 eV on average (76% of their mean size, or 3.7 decades in a rate at 250 °C), and rev-vdW-DF2 by 0.30 eV (59%). A second check judged r²SCAN+rVV10's mean errors by pass marks that we fixed beforehand. Its measurements are mostly of small molecules, and its desorptions mostly of weakly bound ones, near 200 K. The 55 free-energy barriers to desorption from metals were 22% off, mostly too high, which passes, but is no better than guessing one value for all (rev-vdW-DF2 was 30% off, mostly too low, and misses). Without Au and Ag r²SCAN+rVV10's error is 32%, which would miss. The 31 on bare oxides and graphite were 18% off, which passes (rev-vdW-DF2 was 29% off, and misses). The 20 prefactors of desorption were 1.5 decades off, mostly too high, which only just passes, but is no better than guessing one value for all. The 16 free-energy barriers to a first reaction on metals were 26% off, mostly too low, which misses (rev-vdW-DF2 was 26% off, mostly too low, and misses). The 14 free-energy barriers to a layer's decomposition on metals were 51% off, mostly too high, which misses, and is no better than guessing one value for all (rev-vdW-DF2 was 50% off, and misses). The worst was four times too high, in a perfect layer that left its fragments no free site, and 3 more layers gave no value. The 10 chances that a precursor reacts at a collision were 4.2 decades off, too high in 8, which misses, and is no better than guessing one value for all (rev-vdW-DF2 was 4.0 decades off, too high in 8, and misses). About half of those references are our estimates from the dose that saturates a face, whereas the calculation is for its best site. The 12 chances that H₂ or CH₄ reacts at a collision with a metal were 1.6 decades off, too high in 12, which passes (rev-vdW-DF2 was 1.0 decades off, too high in 10, and passes). The 43 full layers' densities were 27% off, which misses. On metals the outcome was right for 42 of 43 molecules that react on heating, and 18 of 27 that leave whole, which misses. Another 5 of its slowest cases hadn't ended. No rate was checked for a precursor of Mo, Ru or Hf, on a native oxide, or for any precursor on a layer.", "The layer is one packing in a small periodic cell, on an ideal slab, and a missing molecule repeats in every cell. A real layer has a range of gaps, and boundaries and dirt, and can spread aside to make room. A co-reactant can also change it, as by hydrolysing a silane's remaining ligands. So these numbers don't say whether a real film grows. No barrier in a layer has been checked against a measurement.", "Forty cases on layers were searched again, from another seed and with twice the effort. In r²SCAN+rVV10, 76 bound states moved by 0.06 eV on average (5% of the binding), and three were lower by 0.2 to 0.9 eV. 126 reactions' tops moved by 0.15 eV (13% of their mean distance from the gas's level): 12 were lower by 0.2 to 1.3 eV, and 14 higher by 0.2 to 1.0. So the fastest rate at 250 °C moved over a hundredfold on 17 of 75 faces. Both searches share their potentials and their rules for sites, and can miss the same path.", "Outside the rates, energies are electronic ones, extrapolated to no smearing, with no zero-point, thermal or entropy terms and no spin–orbit coupling. They hold for this slab and coverage, and the slab's size wasn't varied for this case.", "These are calculated steps on ideal slabs, and no forecast of whether or where a film grows, even where the methods agree. A rule that we built on such steps called 22 of 50 published cases of selective deposition rightly (44%), where always saying “no selectivity” gets 25."], "on_the_full_layer": {"the_layer_alone": {"room_above_the_roomiest_site_Å": 2.6, "work_function_eV": 2.8, "dipole_e_Å": 1.85}, "binding": {"doubts": ["Some of these results are doubtful; see the notes after them."], "value": {"quantity": "adsorption energy of the whole precursor, which is negative where it binds", "eV": {"r²SCAN+rVV10": -4.99, "optB88-vdW": -4.17, "rev-vdW-DF2": -4.23}, "agreement": "The slab's 3 methods with dispersion agree on the sign, and span 0.82 eV, or 16% of r²SCAN+rVV10's value."}, "held_by": "bonding of its Mo to the face's W and bonding of its Cl to the face's W", "shortest_distances_Å": {"its Cl to the face's W": 2.43, "its Mo to the face's W": 2.6}, "height_of_its_Mo_above_the_undisturbed_layer's_highest_heavy_atom_Å": -1.6, "bader_charge_of_the_bound_molecule_e": -1.94, "notes_on_the_results": {"doubts": ["The search moved inhibitors by up to 2.7 Å across the face, and the energies include that. No barrier to those moves was calculated, so the layer may block more than this shows."]}}, "reactions": [{"sort": "scission of its Mo–Cl bond", "equation": "MoCl₅ → MoCl₄* + Cl*", "outcome": "Its products didn't keep their bonds as DFT relaxed them."}], "not_searched": ["No further reaction was searched, since in the learned potential the precursor reacts freely with the face itself."], "note_on_the_rates": "The bound precursor hardly leaves at these temperatures, so its metal is taken up however slowly it then reacts.", "rates": {"celsius": [250, 400, 550], "gas_pressure_Pa": 10, "log10_collisions_with_a_site_per_second": [4.1, 4.1, 4.0], "the_whole_molecule": {"vibrations": "estimated", "entropy_of_adsorption_J_per_mol_K_at_400_C_and_1_bar": -207, "desorption": {"log10_prefactor_per_second_at_400_C": 18.7, "arrhenius_activation_energy_eV_at_400_C": {"r²SCAN+rVV10": 4.9, "rev-vdW-DF2": 4.15, "optB88-vdW": 4.09}, "log10_rate_constant_per_second": {"r²SCAN+rVV10": [-28.6, -18.0, -11.4], "rev-vdW-DF2": [-21.3, -12.4, -6.8], "optB88-vdW": [-20.7, -11.9, -6.4], "spread": [7.9, 6.1, 5.0]}}, "log10_share_of_sites_taken_if_it_did_not_react": {"r²SCAN+rVV10": [0.0, 0.0, 0.0], "rev-vdW-DF2": [0.0, 0.0, 0.0], "optB88-vdW": [0.0, 0.0, 0.0], "spread": [0.0, 0.0, 0.0]}}}, "notes_on_the_results": {"doubts": ["No reaction with lasting products was found, which doesn't show that there is none."]}}, "on_the_layer_with_one_molecule_missing": {"the_layer_alone": {"room_above_the_roomiest_site_Å": 3.2, "work_function_eV": 2.91, "dipole_e_Å": 1.75}, "binding": {"value": {"quantity": "adsorption energy of the whole precursor, which is negative where it binds", "eV": {"r²SCAN+rVV10": -5.28, "optB88-vdW": -4.55, "rev-vdW-DF2": -4.62}, "agreement": "The slab's 3 methods with dispersion agree on the sign, and span 0.73 eV, or 14% of r²SCAN+rVV10's value."}, "held_by": "bonding of its Mo to the face's W and bonding of its Cl to the face's W", "shortest_distances_Å": {"its Cl to the face's W": 2.44, "its Mo to the face's W": 2.59}, "height_of_its_Mo_above_the_undisturbed_layer's_highest_heavy_atom_Å": -1.5, "bader_charge_of_the_bound_molecule_e": -2.06, "notes": ["In optB88-vdW the atoms' moments differ much from r²SCAN+rVV10's in the bound precursor.", "In rev-vdW-DF2 the atoms' moments differ much from r²SCAN+rVV10's in the bound precursor."]}, "reactions": [{"sort": "scission of its Mo–Cl bond", "equation": "MoCl₅ → MoCl₄* + Cl*, where the product has changes beyond this equation (1 more Cl parted from the Mo)"}], "not_searched": ["No further reaction was searched, since in the learned potential the precursor reacts freely with the face itself."], "note_on_the_rates": "The bound precursor hardly leaves at these temperatures, so its metal is taken up however slowly it then reacts.", "rates": {"celsius": [250, 400, 550], "gas_pressure_Pa": 10, "log10_collisions_with_a_site_per_second": [4.1, 4.1, 4.0], "the_whole_molecule": {"vibrations": "estimated", "entropy_of_adsorption_J_per_mol_K_at_400_C_and_1_bar": -207, "desorption": {"log10_prefactor_per_second_at_400_C": 18.7, "arrhenius_activation_energy_eV_at_400_C": {"r²SCAN+rVV10": 5.2, "rev-vdW-DF2": 4.54, "optB88-vdW": 4.47}, "log10_rate_constant_per_second": {"r²SCAN+rVV10": [-31.4, -20.2, -13.1], "rev-vdW-DF2": [-25.1, -15.3, -9.2], "optB88-vdW": [-24.4, -14.8, -8.7], "spread": [7.0, 5.4, 4.4]}}, "log10_share_of_sites_taken_if_it_did_not_react": {"r²SCAN+rVV10": [0.0, 0.0, 0.0], "rev-vdW-DF2": [0.0, 0.0, 0.0], "optB88-vdW": [0.0, 0.0, 0.0], "spread": [0.0, 0.0, 0.0]}}, "reactions": [{"equation": "MoCl₅ → MoCl₄* + Cl*, where the product has changes beyond this equation (1 more Cl parted from the Mo)"}]}}, "run_times": ["annealing of the layer with the learned potential PET-MAD and D3(BJ), 2 runs (139 to 150 atoms): 350 to 552 s each on 16 vCPUs (AMD EPYC).", "search for the precursor's poses on the layer with the learned potential PET-MAD and D3(BJ), 2 runs (145 to 156 atoms): 588 to 744 s each on 16 vCPUs (AMD EPYC, Intel Xeon).", "search for the precursor's reaction in the layer with the learned potential PET-MAD and D3(BJ), 2 runs (145 to 156 atoms): 2,107 to 4,578 s each on 16 vCPUs (AMD EPYC).", "r²SCAN+rVV10 relaxation of a molecule in the DFT code, with the learned potential PET-MAD choosing the steps (6 atoms): 104 s on 8 vCPUs (AMD EPYC).", "r²SCAN+rVV10 single point of a molecule in the DFT code, with a search for lower electronic states (6 atoms): 59 s on 8 vCPUs (AMD EPYC).", "r²SCAN+rVV10 relaxation, with the learned potential PET-MAD choosing the steps, 5 runs (145 to 156 atoms): 574 to 2,989 s each on 32 vCPUs (AMD EPYC, Intel Xeon).", "anneals by molecular dynamics, and relaxations with a learned potential, and not DFT, 4 runs (145 to 156 atoms): 116 to 171 s each on one shared H100.", "r²SCAN+rVV10 single point, with a search for lower electronic states, 6 runs (145 to 156 atoms): 280 to 1,155 s each on 32 vCPUs (AMD EPYC, Intel Xeon).", "r²SCAN+rVV10 relaxation, with the learned potential PET-MAD choosing the steps, 3 runs (139 to 150 atoms): 101 to 689 s each on 16 vCPUs (AMD EPYC, Intel Xeon).", "r²SCAN+rVV10 single point, with a search for lower electronic states, 2 runs (139 to 150 atoms): 843 to 2,444 s each on 16 vCPUs (AMD EPYC, Intel Xeon).", "r²SCAN+rVV10 search for a saddle in the DFT code, with the learned potential PET-MAD choosing the steps, 2 runs (145 to 156 atoms): 1,874 to 2,415 s each on 32 vCPUs (AMD EPYC).", "rev-vdW-DF2 single point, with a search for lower electronic states, 2 runs (139 to 150 atoms): 392 to 452 s each on 16 vCPUs (AMD EPYC).", "optB88-vdW single point, with a search for lower electronic states, 2 runs (139 to 150 atoms): 409 to 2,493 s each on 16 vCPUs (AMD EPYC, Intel Xeon).", "rev-vdW-DF2 single point of a molecule in the DFT code, with a search for lower electronic states (6 atoms): 35 s on 8 vCPUs (AMD EPYC).", "optB88-vdW single point of a molecule in the DFT code, with a search for lower electronic states (6 atoms): 36 s on 8 vCPUs (AMD EPYC).", "rev-vdW-DF2 single point, with a search for lower electronic states, 6 runs (145 to 156 atoms): 224 to 720 s each on 32 vCPUs (AMD EPYC, Intel Xeon).", "optB88-vdW single point, with a search for lower electronic states, 6 runs (145 to 156 atoms): 225 to 706 s each on 32 vCPUs (AMD EPYC, Intel Xeon)."]}